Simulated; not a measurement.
{"formula": "Ni2NbGa", "space_group": "Fm-3m", "property": "relaxed structure and ground state", "method": {"name": "vdW-DF2", "program": "VASP 6.6.1", "in_general": "The crystal is relaxed with density functional theory in VASP, a plane-wave PAW code, using vdW-DF2, a nonlocal van der Waals functional, with spin. DFT starts from a learned potential's guess (PET-MAD or PET-OMat) where that lies near the starting structure, and from the starting structure too where the guess goes far. A few collinear magnetic orders are tried wherever a moment survives, and the relaxation keeps the starting symmetry unless such an order lowers it. All this is at 0 K, for perfectly ordered crystals, without zero-point energy, spin–orbit coupling or a Hubbard U. VASP gives the energies, forces and stresses, and our own optimiser moves the atoms and the cell, with the stress corrected for the finite cutoff."}, "structure": {"cell": {"a": 6.132}, "sites": [["Ni", "8c", 0.25, 0.25, 0.25], ["Nb", "4a", 0, 0, 0], ["Ga", "4b", 0.5, 0.5, 0.5]], "relaxed_in": "vdW-DF2", "starting_structure": "a calculated one from the Materials Project", "before_relaxation": {"space_group": "Fm-3m", "cell": {"a": 5.947}, "sites": [["Ni", "8c", 0.25, 0.25, 0.25], ["Nb", "4a", 0, 0, 0], ["Ga", "4b", 0.5, 0.5, 0.5]]}}, "values": {"volume_Å3_per_atom": 14.41, "density_g_per_cm3": 8.07, "formation_energy_eV_per_atom": -0.233, "band_gap_eV": 0.0, "magnetic_order": "none"}, "notes_on_the_results": {"notes": ["Relaxed Ni₂NbGa: space group Fm-3m, 4 atoms in the primitive cell, 14.41 Å³ per atom, 8.07 g/cm³", "Neighbours: Ni has 4 Ga at 2.66 Å, 4 Nb at 2.66 Å and 6 Ni at 3.07 Å. Nb has 8 Ni at 2.66 Å and 6 Ga at 3.07 Å. Ga has 8 Ni at 2.66 Å and 6 Nb at 3.07 Å.", "Formation energy: −0.233 eV per atom, from ferromagnetic fcc Ni (space group Fm-3m), bcc Nb (space group Im-3m) and α-Ga (space group Cmce).", "Magnetism: no moments. No lower state came from starting with parallel spins.", "Band gap (vdW-DF2): none, so it is a metal. The density of states at the Fermi level, averaged over about 0.1 eV, is 0.60 per eV per atom."]}, "run_times": {"this_calculation": ["VASP, vdW-DF2 single point, 4 runs (4 atoms, light settings): from 27 s (432 k-points) to 43 s (432 k-points, spin-polarised) on 16 vCPUs (AMD EPYC), summing to 2.5 min.", "The learned potential PET-OMat, finite-difference Hessian to precondition DFT's relaxation, 2 runs (4 atoms): 11 to 12 s each on 4 vCPUs (AMD EPYC).", "VASP, vdW-DF2 relaxation, 2 runs (4 atoms, 3 steps): 85 s (7×7×7 k-mesh) and 3.1 min (12×12×12 k-mesh) on 16 vCPUs (AMD EPYC).", "VASP, vdW-DF2 single point with band energies (4 atoms, 9×9×9 k-mesh, bands at 72 k-points): 73 s on 16 vCPUs (AMD EPYC).", "Together these used 2.2 vCPU-hours."]}}